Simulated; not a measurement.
{"formula": "Na6PbO5", "space_group": "I4mm", "property": "refractive index and optical absorption", "method": {"name": "r²SCAN by independent particles, moved to HSE06's gap, without excitons, local fields, phonons or spin–orbit coupling", "program": "dft", "known_error": "In our tests on 54 crystals with direct gaps over 1.2 eV, it missed the refractive index measured below the gap by 3% on average, while Abbe numbers were about a quarter too high, and absorption near the edge was often only half the measured."}, "notes": ["If p, d or f levels of Pb form a band edge, spin–orbit coupling mixes them, which can brighten a weak or forbidden transition, though not one that parity forbids.", "The onsets share the error of HSE06's gap. In our tests on 150 semiconductors to which it gave 1 to 4 eV, HSE06 missed the measured gap by 0.3 eV on average, and was up to about 1 eV too narrow in ionic ones.", "The remaining notes are on the crystal's structure and ground state.", "The gap in r²SCAN is typically 20 to 30% too narrow, by our tests."], "structure": {"cell": {"a": 7.71, "c": 5.522}, "sites": [["Na", "4b", 0, 0.5, 0], ["Na", "8c", 0.1986, 0.1986, 0.098], ["Pb", "2a", 0, 0, 0.6578], ["O", "2a", 0, 0, 0.2748], ["O", "8d", 0.2725, 0, 0.7603]], "relaxed_in": "r²SCAN", "starting_structure": "a calculated one from the Materials Project"}, "values": {"refractive_index_at_long_wavelengths": 1.8, "electronic_permittivity": 3.24, "refractive_index_at_589_nm": 1.88, "refractive_index_at_589_nm_by_polarisation": {"across c": 1.89, "along c": 1.85}, "birefringence_at_long_wavelengths": 0.035, "birefringence_at_589_nm": 0.037, "abbe_number": null, "onset_of_direct_absorption_at_1_per_μm_eV": 3.13, "onset_above_band_gap_eV": 0.51, "onset_of_direct_absorption_at_10_per_μm_eV": 3.49, "direct_absorption_at_589_nm_per_μm": 0, "efficiency_of_an_ideal_solar_cell_0.5_μm_thick_by_direct_absorption_percent": 2.7}, "ground_state": {"method": "r²SCAN", "program": "dft", "energy_above_hull_meV_per_atom": 0, "magnetic_order": "none"}, "notes_on_the_results": {"notes": ["Every transition is moved up by 0.99 eV, which makes the least direct gap 2.74 eV, as in HSE06. The band gap in HSE06 is 2.62 eV, and without phonons nothing is absorbed between the two.", "The transition across r²SCAN's least direct gap, at Γ, is forbidden or nearly so: its Kane energy 2|p|²/m is under 0.01 eV. The first transition at that point whose mean Kane energy is 1 eV or more lies 0.39 eV higher.", "Direct absorption that is under 1 per μm, but can still matter in a thick piece, begins at the least direct gap of 2.74 eV.", "The polarisations' onsets lie close together: their spread, from where one reaches 1 per μm to where all do, is 0.02 eV.", "Up to 10 eV, the mean ε₂, smoothed, has peaks of 3.2 at 4.7 eV, 3.2 at 6.6 eV and 3.2 at 8.9 eV.", "The mean index rises by 0.0748 from 656 to 486 nm, for an Abbe number of 11.7, which doesn't count, since the crystal absorbs at or near those wavelengths.", "Sunlight (AM1.5G) offers 4.8 mA/cm² above the band gap of 2.62 eV, of which a film 500 nm thick on a mirror, with no reflection at its front, absorbs 1.3 by direct transitions. With only the radiative loss of a perfect absorber with that gap, a film's efficiency would be 2.7%."]}, "run_times": {"this_property": ["HSE06 single point (12 atoms, 4×4×4 k-mesh): 15 s on 16 vCPUs (AMD EPYC).", "r²SCAN single point with independent-particle optics, 2 runs (12 atoms, 96 k-points): 10 s (1 k-point for the optics, 18 empty bands) and 1.7 min (36 empty bands) on 4 vCPUs (AMD EPYC).", "Together these used 11 vCPU-minutes."]}}